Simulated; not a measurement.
{"formula": "CsGdMgTe3", "space_group": "Cmcm", "property": "Mössbauer parameters", "of": {"nucleus": "155Gd"}, "method": {"name": "r²SCAN+rVV10", "program": "dft", "known_error": "In our tests its isomer shifts missed 17 measured ones by 0.02 mm/s on average, of a range of 0.7."}, "notes": ["The parameters are for atoms at rest. Velocities are for the γ ray of 86.5 keV. The coupling is eQVzz, for the ground level's tabulated quadrupole moment Q of +1270 mb (Stone, IAEA, INDC(NDS)-0833, 2021).", "The isomer shift is against a source in SmPd₃, from the density at the nucleus by a straight line that is fitted to the measured shifts of 17 sites. Thirteen of those sites are in closely related silicides, and none is in an oxide. In our tests on three metals, Vzz was 0.4 to 1.6 times the measured one.", "Spin–orbit coupling is left out, which can move the gradients at and beside Gd and Te. In our tests it moved some heavy elements' by next to nothing, and Bi's in Bi₂Se₃ by over half.", "The gradients are those of the magnetic state, whose order, uneven filling of the orbitals or slight distortion can give a site a gradient or an asymmetry that the structure's symmetry forbids.", "The remaining notes are on the crystal's structure and ground state.", "The gap in r²SCAN+rVV10 is typically 20 to 30% too narrow, by our tests.", "With spin–orbit coupling a gap in r²SCAN+rVV10 is usually too narrow, so it needn't be nearer the real one than the gap without.", "r²SCAN+rVV10 can choose the wrong magnetic order, or give one to a crystal that really has none."], "caution": "The crystal's structure or ground state is in some doubt; see the notes after the results.", "values": {"sites": {"Gd": {"isomer_shift_mm_per_s": 0.54, "quadrupole_coupling_mm_per_s": 2.74, "Vzz_1e21_V_per_m2": 6.22, "asymmetry": 0.18, "Vzz_axis": "towards a neighbouring Te"}}}, "structure": {"cell": {"a": 4.534, "b": 16.693, "c": 11.898}, "sites": [["Cs", "4c", 0, 0.2558, 0.25], ["Gd", "4a", 0, 0, 0], ["Mg", "4c", 0, 0.5395, 0.25], ["Te", "4c", 0, 0.9397, 0.25], ["Te", "8f", 0, 0.3758, 0.5515]], "relaxed_in": "r²SCAN+rVV10", "starting_structure": "a calculated one, made by putting other elements into a structure from the Materials Project or the Crystallography Open Database and relaxing it with the learned potential PET-OMat"}, "ground_state": {"method": "r²SCAN+rVV10", "program": "dft", "energy_above_hull_meV_per_atom": 0, "magnetic_order": "antiferromagnetic"}, "notes_on_the_results": {"notes": ["No hyperfine field is given, since in our tests at Eu and Gd its contact part was 3 to 8 times the whole measured field.", "The remaining notes are on the crystal's structure and ground state.", "The ground state's band edges weren't searched for again with spin–orbit coupling, so its gap with that may be too wide."]}, "run_times": {"this_property": ["r²SCAN+rVV10 single point with electric field gradients (24 atoms, 48 k-points, spin-polarised): 5.8 min on 16 vCPUs (AMD EPYC)."]}}